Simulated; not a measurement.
{"formula": "Bi2Sn2O7", "space_group": "Fd-3m", "property": "Seebeck coefficient against doping and temperature", "of": {"carriers": "holes"}, "method": {"name": "Boltzmann equation at a constant relaxation time, on HSE06's bands with spin–orbit coupling, as our own script fitted them to its levels and r²SCAN's", "program": "The DFT code and BoltzTraP2 26.3.1"}, "notes": ["BoltzTraP2 interpolated the bands from 49 k-points that symmetry leaves distinct, and misses further points near the edges by about 1 meV.", "Each mass is that of one parabolic band with as many holes and the same conductivity or Seebeck coefficient.", "While one sign of carrier conducts, the coefficient depends on how the relaxation time changes with energy, and not on its length. The second set of values has scattering in proportion to the density of states, which in doped crystals missed measurements by more, nearly always falling short, and sometimes had the wrong sign.", "Doping only moves the Fermi level in the static crystal's bands, which is crude at 10²¹ per cm³. Phonon drag and polarons are left out, and whether the crystal can be so doped or so heated isn't calculated.", "The remaining notes are on the crystal's structure and ground state.", "A real form can lie above another if it is made at high pressure or temperature. DFT can also misrank two forms, as r²SCAN puts rutile above anatase, and hcp Co above bcc.", "With spin–orbit coupling a gap in r²SCAN is usually too narrow, so it needn't be nearer the real one than the gap without."], "caution": "Some of these results are doubtful; see the notes after them.", "structure": {"origin_choice": 2, "cell": {"a": 10.625}, "sites": [["Bi", "16c", 0, 0, 0], ["Sn", "16d", 0.5, 0.5, 0.5], ["O", "8a", 0.125, 0.125, 0.125], ["O", "48f", 0.4191, 0.125, 0.125]], "relaxed_in": "r²SCAN", "starting_structure": "a calculated one from the Materials Project"}, "values": {"net_doping_per_cm3": [1e+18, 1e+19, 1e+20, 1e+21], "seebeck_coefficient_microvolt_per_K": {"300 K": [808, 609, 411, 211], "600 K": [835, 637, 438, 236], "900 K": [842, 644, 445, 242]}, "seebeck_coefficient_with_scattering_by_density_of_states_microvolt_per_K": {"300 K": [825, 627, 429, 236], "600 K": [882, 683, 485, 286], "900 K": [894, 696, 497, 296]}, "conductivity_over_relaxation_time_1e18_per_ohm_m_s": {"300 K": [0.0057, 0.057, 0.57, 5.5], "600 K": [0.0047, 0.047, 0.47, 4.5], "900 K": [0.004, 0.04, 0.4, 3.8]}, "fermi_level_below_the_valence_band_top_eV": {"300 K": [-0.2, -0.14, -0.08, -0.01], "600 K": [-0.42, -0.31, -0.19, -0.06], "900 K": [-0.66, -0.48, -0.3, -0.12]}, "conductivity_mass_in_electron_masses": {"300 K": [4.9, 4.9, 5.0, 5.1], "600 K": [6.0, 6.0, 6.1, 6.2], "900 K": [7.1, 7.1, 7.1, 7.4]}, "seebeck_mass_in_electron_masses": {"300 K": [11, 11, 11, 11], "600 K": [7.1, 7.1, 7.0, 6.5], "900 K": [4.9, 5.0, 4.9, 4.6]}, "highest_power_factor_over_relaxation_time_1e10_W_per_m_K2_s": {"300 K": 24, "600 K": 25, "900 K": 22}, "doping_at_that_power_factor_per_cm3": {"300 K": 1e+21, "600 K": 1e+21, "900 K": 1e+21}, "seebeck_coefficient_at_that_power_factor_microvolt_per_K": {"300 K": 211, "600 K": 236, "900 K": 242}, "gap_of_these_bands_eV": 3.36}, "ground_state": {"method": "r²SCAN", "program": "dft", "energy_above_hull_meV_per_atom": 22, "magnetic_order": "none"}, "notes_on_the_results": {"notes": ["The bands are r²SCAN's, corrected by a fit to HSE06's own levels at 33 k-points. Near the edges the fit misses a point that is left out of it by about 7 meV, on average.", "The bands have a gap of 3.36 eV, against a gap of 2.69 eV in r²SCAN with spin–orbit coupling.", "Within 0.3 eV of their top, the valence bands have maxima at X (3 valleys) and at X (one valley). Valleys with a barrier of under 15 meV between them count as one.", "The highest power factor is sought among the dopings of 10¹⁷ to 10²¹ per cm³ that give the coefficient the carriers' own sign, and leave the Fermi level within 0.5 eV of the gap. At 300, 600 and 900 K it is still rising at one of those limits.", "The remaining notes are on the crystal's structure and ground state.", "The crystal lies 22 meV per atom above another structure of this formula, one from OQMD in space group Cc.", "Without spin–orbit coupling, a wide gap in r²SCAN of an oxide of Bi is typically within about 10% of the measured edge of absorption."], "on_the_method": {"known_error": "In our only tests with gaps over 1 eV in r²SCAN, on three oxides and TiCoSb, whose gaps reach 2.2 eV, it fell short of all 14 measured coefficients, typically by a third."}}, "run_times": {"this_property": ["r²SCAN+SOC single point with band energies, 4 runs (22 atoms, 3×3×3 k-mesh): from 7 s (bands at 3 k-points) to 40 s (bands at 67 k-points) on 16 vCPUs (AMD EPYC), summing to 69 s.", "Gaussian-process model of a hybrid's correction to the bands, 3 runs: 2 s each on 4 vCPUs (AMD EPYC), summing to 6 s.", "HSE06+SOC single point with band energies, 4 runs (22 atoms, 16 k-points, light settings): from 80 s (bands at 6 k-points) to 2.0 min (bands at 9 k-points) on 32 vCPUs (AMD EPYC), summing to 6.9 min.", "BoltzTraP2, band interpolation and Boltzmann transport (22 atoms, 13 bands, 49 irreducible k-points): 6 s on 4 vCPUs (AMD EPYC).", "BoltzTraP2, band interpolation and search for valleys (22 atoms, 13 bands, 49 irreducible k-points): 3 s on 4 vCPUs (AMD EPYC).", "Together these used 4.0 vCPU-hours."]}}